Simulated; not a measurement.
{"material": "PdZn on GaN(10-10)", "family": "contacts to nitride semiconductors", "design": {"semiconductor": "GaN", "face": "(10-10)", "contact": "PdZn"}, "name": "PdZn on GaN(10-10)", "semiconductor": "GaN", "semiconductor_face": "(10-10)", "contact": "PdZn", "contact_structure": "relaxed from COD 1538775", "contact_space_group": "P4/mmm", "spin": "none, so any magnetic order is left out", "terminating_element": null, "segregated_element": null, "method": "Periodic cells of alternating semiconductor and contact, each with two interfaces and its own orientation of the contact, which takes the strain. The learned potential PET-MAD chose each cell's endings and arrangement. Our DFT code then relaxed all but the semiconductor's middle in r²SCAN (PAW, 480 eV). A barrier joins r²SCAN's Fermi level to the bulk's HSE06 band edges through the electrostatic potential in that middle, with spin–orbit coupling in the valence edge. It and the interface energy are means of the cell's two interfaces. The interface energy is against the bulk semiconductor and the strained contact, whose strain energy is the learned potential's, at the chemical potentials given, which are in the middle of any range that is left free, and against the pure element for any added atoms. That with no reservoir has each cell at the potentials that favour it least, of those that the two crystals allow. A relaxation has settled once its forces are under 0.12 eV/Å and the next step promises under 0.03 eV, or once they are under 0.35 eV/Å and two steps have gained under 0.03 eV.", "check_against_measurements": {"summary": "This method failed its comparison with measurements on such contacts. Against published electron barriers of 13 contacts on GaN and AlN, it was 1.16 eV off (root mean square), though studies of n-type and p-type layers differ by more than that among themselves. Within one study, the difference between two contacts was 1.00 eV off, which is worse than the 0.42 eV of predicting none. AlGaN₂, BN, most compounds and interface energies are unchecked. That comparison came before the search was made to favour stoichiometric faces, and a rerun of most of its cases was still worse than predicting none. The calculated gaps of GaN and AlN are 3.15 and 5.61 eV, against a measured 3.43 (Liu et al., MRS Proceedings) and 6.02 (Physical Review B 82, 075208, 2010). So these values are this method's, and aren't known to be a real contact's.", "properties": {}}, "notes": ["every interface is clean and at 0 K; the search lets the outer 3 to 4 Å of each crystal mix, which for a reactive metal can take up most or all of the contact, as that may be only 11 Å thick", "the search is short and can miss the lowest arrangement, and the barriers have no image lowering or band bending", "the k-mesh is shifted to leave out the zone's centre, so states at a band's very edge aren't sampled; a negative barrier means that the Fermi level lies in the band, and its size is rough", "VASP supplied the band edges' small steps from the k-mesh to the true extrema, and the spin–orbit shift", "in choosing the cells, any more or less N than a stoichiometric face has was priced at whichever end of the semiconductor's range of chemical potentials favours it least"], "electron_barrier_eV": 1.38, "hole_barrier_eV": 1.77, "hse06_band_gap_eV": 3.15, "interface_energy_J_per_m2": 1.84, "interface_energy_with_no_reservoir_J_per_m2": 1.92, "values_are": "means over the cells", "cells_without_a_result": 0, "barrier_standard_error_eV": 0.19, "barrier_standard_error_is": "from the 0.27 eV by which such a contact's cells usually scatter", "chemical_potentials_against_the_elements_eV": {"Ga": -0.65, "N": -0.65, "Pd": -0.6, "Zn": -0.6}, "cells": [{"contact_face": "(110)", "contact_strains_percent": [-1.2, -1.8], "area_angstrom2": 66.2, "formula": "Ga64N64Pd33Zn35", "electron_barrier_eV": 1.27, "hole_barrier_eV": 1.88, "interface_energy_J_per_m2": 1.84, "k_mesh": [6, 2, 1], "largest_force_eV_per_angstrom": 0.063, "relaxation_settled": true, "thickest_mixed_layer_angstrom": 0.0, "contact_atoms": 68, "contact_atoms_over_3.6_angstrom_from_the_semiconductors": 50, "structure_from_the_learned_potential": {"lattice_angstrom": [[0.0, 5.194, 0.0], [-12.754, 0.0, 0.0], [-3.184, -2.581, 37.03]], "species": ["Zn", "Zn", "Zn", "Pd", "Zn", "Pd", "Pd", "Zn", "Pd", "Pd", "Pd", "Zn", "Pd", "Pd", "Pd", "Zn", "Zn", "Zn", "Zn", "N", "N", "Ga", "N", "Ga", "Ga", "N", "Ga", "Ga", "N", "Ga", "Ga", "N", "N", "Ga", "N", "N", "Ga", "N", "Ga", "N", "Ga", "Ga", "N", "N", "N", "N", "Ga", "N", "Ga", "Ga", "Ga", "Ga", "N", "Ga", "N", "Ga", "N", "Ga", "N", "Ga", "N", "Ga", "N", "Ga", "N", "Ga", "N", "Ga", "N", "Ga", "N", "Ga", "N", "Ga", "N", "Ga", "N", "Ga", "N", "Ga", "N", "Ga", "N", "Ga", "N", "Ga", "N", "Ga", "N", "Ga", "N", "Ga", "N", "Ga", "N", "Ga", "N", "Ga", "N", "Ga", "N", "Ga", "N", "Ga", "N", "Ga", "N", "Ga", "N", "Ga", "N", "Ga", "N", "Ga", "N", "Ga", "Ga", "Ga", "N", "Ga", "N", "N", "N", "N", "Ga", "Ga", "N", "Ga", "N", "Ga", "N", "N", "Ga", "N", "N", "Ga", "Ga", "N", "Ga", "Ga", "N", "Ga", "Ga", "N", "Ga", "N", "N", "Zn", "Zn", "Zn", "Zn", "Pd", "Pd", "Pd", "Zn", "Pd", "Pd", "Pd", "Zn", "Pd", "Zn", "Pd", "Pd", "Zn", "Zn", "Zn", "Zn", "Zn", "Zn", "Zn", "Zn", "Pd", "Pd", "Pd", "Pd", "Pd", "Zn", "Zn", "Zn", "Zn", "Zn", "Pd", "Pd", "Pd", "Pd", "Pd", "Zn", "Zn", "Zn", "Zn", "Zn", "Pd", "Pd", "Pd", "Pd", "Pd"], "cartesian_positions_angstrom": [[-3.272, 0.388, -14.522], [-11.026, 4.524, -14.355], [-8.394, 1.303, -14.311], [-5.703, 1.189, -14.418], [-0.794, 2.305, -14.3], [-10.976, 1.972, -14.362], [-0.822, 4.847, -14.382], [-5.96, 3.723, -14.225], [-3.334, 2.966, -14.309], [-8.55, 3.851, -14.232], [-4.424, 4.781, -12.461], [-12.362, 0.743, -12.389], [-7.089, 0.252, -12.344], [-2.115, 1.127, -12.35], [-9.859, 0.386, -12.29], [-1.93, 3.665, -12.147], [-10.755, 2.964, -12.003], [-4.716, 2.182, -11.989], [-7.938, 2.701, -11.971], [-4.8, 3.165, -10.164], [-1.609, 3.289, -10.151], [-11.113, 5.206, -10.08], [-11.133, 3.27, -10.095], [-8.009, 5.155, -10.082], [-1.61, 5.241, -10.073], [-7.97, 3.212, -10.064], [-4.816, 5.124, -10.057], [-0.007, 2.637, -9.274], [-12.739, 0.676, -9.225], [-3.187, 2.605, -9.239], [-6.378, 2.565, -9.196], [-6.391, 0.612, -9.175], [-3.216, 0.647, -9.18], [-9.561, 2.598, -9.165], [-9.554, 0.653, -9.137], [-0.004, 3.242, -7.398], [-12.751, 5.199, -7.36], [-3.191, 3.233, -7.38], [-3.192, 5.187, -7.334], [-6.372, 3.219, -7.354], [-6.381, 5.171, -7.325], [-9.564, 5.184, -7.305], [-9.565, 3.235, -7.331], [-1.591, 0.644, -6.448], [-11.169, 0.645, -6.434], [-4.784, 0.633, -6.431], [-1.592, 2.604, -6.457], [-7.967, 0.635, -6.42], [-11.175, 2.603, -6.442], [-4.775, 2.59, -6.439], [-7.966, 2.591, -6.426], [-4.782, -0.003, -4.59], [-4.781, 3.235, -4.602], [-1.592, 0.002, -4.6], [-1.594, 3.237, -4.612], [-11.163, 0.001, -4.592], [-11.163, 3.239, -4.603], [-7.969, -0.003, -4.583], [-7.97, 3.237, -4.594], [-6.377, 2.599, -3.682], [-6.377, 0.642, -3.682], [-3.188, 2.599, -3.682], [-3.188, 0.642, -3.682], [0.0, 2.599, -3.682], [0.0, 0.642, -3.682], [-9.565, 2.599, -3.682], [-9.565, 0.642, -3.682], [-3.188, 0.002, -1.841], [-3.188, 3.239, -1.841], [0.0, 0.002, -1.841], [0.0, 3.239, -1.841], [-9.565, 0.002, -1.841], [-9.565, 3.239, -1.841], [-6.377, 0.002, -1.841], [-6.377, 3.239, -1.841], [-4.783, 2.599, -0.92], [-4.783, 0.642, -0.92], [-1.594, 2.599, -0.92], [-1.594, 0.642, -0.92], [-11.16, 2.599, -0.92], [-11.16, 0.642, -0.92], [-7.971, 2.599, -0.92], [-7.971, 0.642, -0.92], [-1.594, 0.002, 0.92], [-1.594, 3.239, 0.92], [-11.16, 0.002, 0.92], [-11.16, 3.239, 0.92], [-7.971, 0.002, 0.92], [-7.971, 3.239, 0.92], [-4.783, 0.002, 0.92], [-4.783, 3.239, 0.92], [-3.188, 2.599, 1.841], [-3.188, 0.642, 1.841], [0.0, 2.599, 1.841], [0.0, 0.642, 1.841], [-9.565, 2.599, 1.841], [-9.565, 0.642, 1.841], [-6.377, 2.599, 1.841], [-6.377, 0.642, 1.841], [0.0, 0.002, 3.682], [0.0, 3.239, 3.682], [-9.565, 0.002, 3.682], [-9.565, 3.239, 3.682], [-6.377, 0.002, 3.682], [-6.377, 3.239, 3.682], [-3.188, 0.002, 3.682], [-3.188, 3.239, 3.682], [-1.597, 2.6, 4.593], [-1.598, 0.644, 4.602], [-11.158, 2.596, 4.584], [-11.158, 0.642, 4.594], [-7.97, 2.596, 4.591], [-7.97, 0.64, 4.602], [-4.78, 2.601, 4.6], [-4.782, 0.642, 4.611], [-11.154, 5.194, 6.426], [-7.963, 5.194, 6.439], [-1.609, 5.206, 6.442], [-11.154, 3.239, 6.419], [-4.78, 5.208, 6.457], [-7.972, 3.237, 6.43], [-1.603, 3.249, 6.433], [-4.778, 3.248, 6.447], [0.0, 0.647, 7.33], [0.002, 2.596, 7.305], [-9.568, 2.583, 7.325], [-9.56, 0.63, 7.354], [-6.379, 2.599, 7.333], [-6.379, 0.645, 7.379], [-3.184, 2.611, 7.361], [-3.191, 0.655, 7.397], [-12.741, 3.263, 9.135], [-12.75, 5.207, 9.165], [-9.578, 3.222, 9.174], [-6.402, 3.257, 9.177], [-9.566, 5.174, 9.197], [-6.373, 5.215, 9.238], [-3.171, 3.287, 9.224], [-3.194, 5.248, 9.273], [-8.0, 2.541, 10.054], [-11.158, 0.629, 10.064], [-4.797, 2.66, 10.071], [-1.546, 2.624, 10.079], [-1.567, 0.688, 10.096], [-11.196, 2.572, 10.08], [-4.796, 0.707, 10.149], [-7.987, 0.582, 10.164], [-11.135, 5.297, 11.966], [-7.897, 4.795, 11.989], [-1.181, 0.392, 12.003], [-5.114, 1.081, 12.143], [-0.286, 3.015, 12.286], [-5.299, 3.737, 12.348], [-10.271, 2.858, 12.34], [-2.791, 3.364, 12.391], [-7.607, 2.202, 12.458], [-11.738, 1.262, 14.222], [-6.518, 0.386, 14.309], [-9.146, 1.145, 14.224], [-4.006, 2.27, 14.381], [-3.977, 4.922, 14.298], [-1.405, 4.588, 14.362], [-8.887, 3.806, 14.414], [-11.574, 3.908, 14.313], [-1.457, 1.946, 14.349], [-6.458, 3.002, 14.52], [-0.125, 0.385, 16.446], [-10.357, 2.519, 16.326], [-5.27, 1.405, 16.451], [-2.68, 3.44, 16.396], [-7.749, 4.594, 16.505], [-0.131, 2.975, 16.425], [-10.331, 5.127, 16.413], [-5.197, 4.023, 16.485], [-2.706, 0.842, 16.446], [-7.84, 1.961, 16.445], [-11.62, 4.085, 18.514], [-9.07, 0.909, 18.514], [-3.942, 5.048, 18.514], [-1.401, 1.896, 18.515], [-6.536, 2.999, 18.514], [-11.576, 1.494, 18.515], [-9.119, 3.499, 18.514], [-3.947, 2.444, 18.515], [-1.423, 4.489, 18.514], [-6.492, 0.419, 18.514], [-10.357, 2.518, 20.704], [-7.748, 4.594, 20.522], [-2.68, 3.438, 20.634], [-0.125, 0.385, 20.584], [-5.27, 1.404, 20.578], [-10.329, 5.125, 20.616], [-7.839, 1.961, 20.583], [-2.706, 0.839, 20.583], [-0.131, 2.977, 20.603], [-5.198, 4.022, 20.544]]}, "structure_relaxed_in_r2scan": {"lattice_angstrom": [[0.0, 5.194, 0.0], [-12.754, 0.0, 0.0], [-3.196, -2.597, 37.005]], "species": ["Zn", "Zn", "Zn", "Pd", "Zn", "Pd", "Pd", "Zn", "Pd", "Pd", "Pd", "Zn", "Pd", "Pd", "Pd", "Zn", "Zn", "Zn", "Zn", "N", "N", "Ga", "N", "Ga", "Ga", "N", "Ga", "Ga", "N", "Ga", "Ga", "N", "N", "Ga", "N", "N", "Ga", "N", "Ga", "N", "Ga", "Ga", "N", "N", "N", "N", "Ga", "N", "Ga", "Ga", "Ga", "Ga", "N", "Ga", "N", "Ga", "N", "Ga", "N", "Ga", "N", "Ga", "N", "Ga", "N", "Ga", "N", "Ga", "N", "Ga", "N", "Ga", "N", "Ga", "N", "Ga", "N", "Ga", "N", "Ga", "N", "Ga", "N", "Ga", "N", "Ga", "N", "Ga", "N", "Ga", "N", "Ga", "N", "Ga", "N", "Ga", "N", "Ga", "N", "Ga", "N", "Ga", "N", "Ga", "N", "Ga", "N", "Ga", "N", "Ga", "N", "Ga", "N", "Ga", "N", "Ga", "Ga", "Ga", "N", "Ga", "N", "N", "N", "N", "Ga", "Ga", "N", "Ga", "N", "Ga", "N", "N", "Ga", "N", "N", "Ga", "Ga", "N", "Ga", "Ga", "N", "Ga", "Ga", "N", "Ga", "N", "N", "Zn", "Zn", "Zn", "Zn", "Pd", "Pd", "Pd", "Zn", "Pd", "Pd", "Pd", "Zn", "Pd", "Zn", "Pd", "Pd", "Zn", "Zn", "Zn", "Zn", "Zn", "Zn", "Zn", "Zn", "Pd", "Pd", "Pd", "Pd", "Pd", "Zn", "Zn", "Zn", "Zn", "Zn", "Pd", "Pd", "Pd", "Pd", "Pd", "Zn", "Zn", "Zn", "Zn", "Zn", "Pd", "Pd", "Pd", "Pd", "Pd"], "cartesian_positions_angstrom": [[-3.27, 0.384, -14.518], [-11.005, 4.54, -14.348], [-8.364, 1.368, -14.294], [-5.69, 1.197, -14.404], [-0.778, 2.327, -14.307], [-10.964, 1.999, -14.352], [-0.802, 4.869, -14.371], [-5.942, 3.724, -14.242], [-3.316, 2.968, -14.291], [-8.514, 3.915, -14.224], [-4.42, 4.782, -12.464], [-12.318, 0.771, -12.402], [-7.063, 0.287, -12.326], [-2.078, 1.096, -12.366], [-9.827, 0.422, -12.306], [-1.936, 3.63, -12.128], [-10.712, 3.015, -12.006], [-4.687, 2.186, -11.993], [-7.995, 2.729, -11.972], [-4.797, 3.169, -10.159], [-1.615, 3.307, -10.125], [-11.117, 5.211, -10.108], [-11.137, 3.273, -10.089], [-8.021, 5.16, -10.092], [-1.611, 5.253, -10.079], [-7.976, 3.217, -10.055], [-4.816, 5.128, -10.068], [-0.009, 2.642, -9.272], [-12.742, 0.683, -9.221], [-3.187, 2.612, -9.23], [-6.383, 2.568, -9.206], [-6.394, 0.614, -9.178], [-3.222, 0.654, -9.172], [-9.571, 2.598, -9.164], [-9.563, 0.654, -9.13], [-0.003, 3.246, -7.389], [-12.751, 5.198, -7.366], [-3.194, 3.237, -7.368], [-3.192, 5.188, -7.335], [-6.373, 3.22, -7.354], [-6.384, 5.17, -7.332], [-9.568, 5.183, -7.309], [-9.566, 3.236, -7.325], [-1.59, 0.645, -6.446], [-11.172, 0.645, -6.431], [-4.787, 0.634, -6.43], [-1.592, 2.605, -6.457], [-7.968, 0.634, -6.42], [-11.175, 2.601, -6.442], [-4.779, 2.589, -6.439], [-7.967, 2.589, -6.429], [-4.783, -0.004, -4.591], [-4.782, 3.236, -4.6], [-1.592, 0.002, -4.6], [-1.594, 3.238, -4.609], [-11.163, -0.0, -4.592], [-11.163, 3.239, -4.6], [-7.97, -0.004, -4.585], [-7.97, 3.237, -4.593], [-6.377, 2.599, -3.682], [-6.377, 0.642, -3.682], [-3.188, 2.599, -3.682], [-3.188, 0.642, -3.682], [0.0, 2.599, -3.682], [0.0, 0.642, -3.682], [-9.565, 2.599, -3.682], [-9.565, 0.642, -3.682], [-3.188, 0.002, -1.841], [-3.188, 3.239, -1.841], [0.0, 0.002, -1.841], [0.0, 3.239, -1.841], [-9.565, 0.002, -1.841], [-9.565, 3.239, -1.841], [-6.377, 0.002, -1.841], [-6.377, 3.239, -1.841], [-4.783, 2.599, -0.92], [-4.783, 0.642, -0.92], [-1.594, 2.599, -0.92], [-1.594, 0.642, -0.92], [-11.16, 2.599, -0.92], [-11.16, 0.642, -0.92], [-7.971, 2.599, -0.92], [-7.971, 0.642, -0.92], [-1.594, 0.002, 0.92], [-1.594, 3.239, 0.92], [-11.16, 0.002, 0.92], [-11.16, 3.239, 0.92], [-7.971, 0.002, 0.92], [-7.971, 3.239, 0.92], [-4.783, 0.002, 0.92], [-4.783, 3.239, 0.92], [-3.188, 2.599, 1.841], [-3.188, 0.642, 1.841], [0.0, 2.599, 1.841], [0.0, 0.642, 1.841], [-9.565, 2.599, 1.841], [-9.565, 0.642, 1.841], [-6.377, 2.599, 1.841], [-6.377, 0.642, 1.841], [0.0, 0.002, 3.682], [0.0, 3.239, 3.682], [-9.565, 0.002, 3.682], [-9.565, 3.239, 3.682], [-6.377, 0.002, 3.682], [-6.377, 3.239, 3.682], [-3.188, 0.002, 3.682], [-3.188, 3.239, 3.682], [-1.598, 2.598, 4.593], [-1.598, 0.643, 4.6], [-11.158, 2.594, 4.585], [-11.158, 0.641, 4.593], [-7.972, 2.594, 4.592], [-7.97, 0.64, 4.599], [-4.781, 2.6, 4.601], [-4.782, 0.642, 4.608], [-11.156, 5.188, 6.429], [-7.968, 5.188, 6.44], [-1.61, 5.2, 6.442], [-11.156, 3.234, 6.42], [-4.78, 5.204, 6.457], [-7.976, 3.233, 6.43], [-1.607, 3.244, 6.431], [-4.778, 3.245, 6.446], [-0.001, 0.642, 7.325], [-0.003, 2.589, 7.31], [-9.572, 2.576, 7.332], [-9.562, 0.626, 7.354], [-6.38, 2.594, 7.335], [-6.383, 0.643, 7.367], [-3.186, 2.604, 7.366], [-3.191, 0.651, 7.39], [-12.752, 3.256, 9.13], [-12.76, 5.199, 9.165], [-9.583, 3.214, 9.178], [-6.411, 3.256, 9.172], [-9.572, 5.169, 9.206], [-6.376, 5.214, 9.23], [-3.178, 3.284, 9.22], [-3.198, 5.243, 9.273], [-8.005, 2.534, 10.068], [-11.165, 0.624, 10.056], [-4.8, 2.661, 10.08], [-1.552, 2.619, 10.108], [-1.572, 0.681, 10.09], [-11.21, 2.567, 10.093], [-4.804, 0.714, 10.126], [-7.987, 0.576, 10.159], [-11.187, 5.323, 11.971], [-7.876, 4.788, 11.993], [-1.147, 0.425, 12.008], [-5.126, 1.037, 12.129], [-0.264, 3.026, 12.307], [-5.269, 3.697, 12.368], [-10.254, 2.884, 12.328], [-2.756, 3.373, 12.403], [-7.611, 2.19, 12.465], [-11.708, 1.318, 14.224], [-6.508, 0.375, 14.292], [-9.134, 1.132, 14.243], [-3.994, 2.276, 14.373], [-3.971, 4.928, 14.309], [-1.404, 4.6, 14.355], [-8.882, 3.799, 14.405], [-11.556, 3.966, 14.297], [-1.444, 1.948, 14.349], [-6.463, 2.985, 14.52], [-0.116, 0.408, 16.421], [-10.348, 2.536, 16.305], [-5.261, 1.394, 16.437], [-2.672, 3.449, 16.384], [-7.747, 4.596, 16.494], [-0.117, 3.0, 16.4], [-10.328, 5.14, 16.401], [-5.202, 4.011, 16.477], [-2.699, 0.85, 16.439], [-7.831, 1.966, 16.448], [-11.606, 4.096, 18.504], [-9.08, 0.916, 18.503], [-3.934, 5.04, 18.504], [-1.399, 1.919, 18.504], [-6.532, 2.998, 18.504], [-11.586, 1.508, 18.504], [-9.114, 3.508, 18.503], [-3.938, 2.444, 18.504], [-1.398, 4.511, 18.504], [-6.492, 0.42, 18.504], [-10.349, 2.535, 20.702], [-7.748, 4.595, 20.513], [-2.673, 3.446, 20.624], [-0.117, 0.407, 20.587], [-5.263, 1.392, 20.57], [-10.329, 5.139, 20.606], [-7.832, 1.965, 20.559], [-2.7, 0.848, 20.568], [-0.118, 2.998, 20.608], [-5.204, 4.009, 20.531]]}}, {"contact_face": "(101)", "contact_strains_percent": [4.1, -6.4], "area_angstrom2": 49.7, "formula": "Ga48N48Pd24Zn24", "electron_barrier_eV": 1.49, "hole_barrier_eV": 1.67, "interface_energy_J_per_m2": 1.85, "k_mesh": [6, 4, 1], "largest_force_eV_per_angstrom": 0.119, "relaxation_settled": true, "thickest_mixed_layer_angstrom": 0.0, "contact_atoms": 48, "contact_atoms_over_3.6_angstrom_from_the_semiconductors": 32, "structure_from_the_learned_potential": {"lattice_angstrom": [[0.0, 5.194, 0.0], [-9.565, 0.0, 0.0], [1.212, 1.023, 35.832]], "species": ["Zn", "Zn", "Zn", "Pd", "Pd", "Zn", "Pd", "Pd", "Pd", "Pd", "Zn", "Pd", "Zn", "Pd", "Zn", "Zn", "Ga", "Ga", "N", "N", "N", "Ga", "Ga", "N", "N", "Ga", "N", "Ga", "N", "Ga", "Ga", "Ga", "N", "N", "N", "N", "N", "Ga", "Ga", "Ga", "Ga", "N", "Ga", "N", "Ga", "N", "Ga", "N", "Ga", "N", "Ga", "N", "Ga", "N", "Ga", "N", "Ga", "N", "Ga", "N", "Ga", "N", "Ga", "N", "Ga", "N", "Ga", "N", "Ga", "N", "Ga", "N", "Ga", "N", "Ga", "N", "Ga", "N", "Ga", "N", "Ga", "N", "Ga", "N", "Ga", "N", "Ga", "N", "Ga", "Ga", "Ga", "N", "N", "N", "N", "N", "Ga", "Ga", "Ga", "N", "Ga", "N", "Ga", "N", "N", "Ga", "Ga", "N", "N", "N", "Ga", "Ga", "Zn", "Zn", "Pd", "Zn", "Pd", "Zn", "Pd", "Pd", "Pd", "Pd", "Pd", "Zn", "Pd", "Zn", "Zn", "Zn", "Zn", "Zn", "Zn", "Zn", "Pd", "Pd", "Pd", "Pd", "Zn", "Zn", "Zn", "Zn", "Pd", "Pd", "Pd", "Pd"], "cartesian_positions_angstrom": [[-6.636, 0.092, -14.683], [-4.282, 1.372, -14.66], [-1.844, 2.716, -14.634], [-9.061, 1.437, -14.671], [-1.862, 0.097, -14.624], [-9.081, 3.985, -14.559], [-4.292, 3.96, -14.596], [-6.706, 2.721, -14.314], [-8.056, 5.176, -12.545], [-3.135, 2.196, -12.536], [-3.227, 4.879, -12.475], [-5.525, 0.808, -12.443], [-0.762, 1.171, -12.434], [-0.969, 3.785, -12.238], [-5.41, 3.376, -12.075], [-7.988, 2.535, -11.977], [-7.958, 5.134, -10.084], [-4.812, 5.219, -10.088], [-4.829, 3.277, -10.101], [-1.558, 3.246, -10.08], [-7.967, 3.192, -10.074], [-1.575, 5.144, -9.991], [-3.203, 2.616, -9.287], [-3.192, 0.659, -9.217], [-9.545, 0.639, -9.176], [-9.557, 2.588, -9.18], [-6.394, 0.647, -9.165], [-6.378, 2.594, -9.17], [-3.191, 3.23, -7.398], [-3.194, 5.185, -7.352], [-6.377, 5.184, -7.324], [-9.56, 5.181, -7.32], [-9.562, 3.231, -7.339], [-6.379, 3.235, -7.332], [-1.601, 0.638, -6.444], [-4.777, 0.642, -6.438], [-7.971, 0.639, -6.424], [-1.605, 2.598, -6.449], [-4.772, 2.6, -6.443], [-7.97, 2.595, -6.422], [-4.78, -0.0, -4.593], [-4.78, 3.238, -4.601], [-1.596, -0.0, -4.595], [-1.597, 3.237, -4.605], [-7.971, -0.002, -4.584], [-7.972, 3.238, -4.589], [-6.377, 2.599, -3.682], [-6.377, 0.642, -3.682], [-3.188, 2.599, -3.682], [-3.188, 0.642, -3.682], [0.0, 2.599, -3.682], [0.0, 0.642, -3.682], [-3.188, 0.002, -1.841], [-3.188, 3.239, -1.841], [0.0, 0.002, -1.841], [0.0, 3.239, -1.841], [-6.377, 0.002, -1.841], [-6.377, 3.239, -1.841], [-4.783, 2.599, -0.92], [-4.783, 0.642, -0.92], [-1.594, 2.599, -0.92], [-1.594, 0.642, -0.92], [-7.971, 2.599, -0.92], [-7.971, 0.642, -0.92], [-1.594, 0.002, 0.92], [-1.594, 3.239, 0.92], [-7.971, 0.002, 0.92], [-7.971, 3.239, 0.92], [-4.783, 0.002, 0.92], [-4.783, 3.239, 0.92], [-3.188, 2.599, 1.841], [-3.188, 0.642, 1.841], [0.0, 2.599, 1.841], [0.0, 0.642, 1.841], [-6.377, 2.599, 1.841], [-6.377, 0.642, 1.841], [0.0, 0.002, 3.682], [0.0, 3.239, 3.682], [-6.377, 0.002, 3.682], [-6.377, 3.239, 3.682], [-3.188, 0.002, 3.682], [-3.188, 3.239, 3.682], [-1.592, 2.599, 4.593], [-1.592, 0.643, 4.601], [-7.972, 2.599, 4.596], [-7.974, 0.642, 4.606], [-4.782, 2.597, 4.585], [-4.783, 0.643, 4.59], [-4.783, 5.199, 6.424], [-1.584, 5.204, 6.443], [-7.98, 5.201, 6.451], [-4.783, 3.244, 6.426], [-1.587, 3.246, 6.439], [-7.976, 3.242, 6.445], [-3.19, 0.648, 7.333], [-6.373, 0.642, 7.345], [-6.372, 2.592, 7.324], [-3.188, 2.597, 7.323], [-0.003, 2.598, 7.352], [-0.003, 0.643, 7.394], [-3.189, 5.21, 9.172], [-3.206, 3.262, 9.165], [-6.37, 5.196, 9.189], [-6.358, 3.247, 9.182], [-9.564, 3.271, 9.218], [-0.013, 5.227, 9.28], [-7.95, 2.55, 10.006], [-4.776, 0.61, 10.084], [-1.637, 0.702, 10.099], [-7.942, 0.653, 10.084], [-1.621, 2.642, 10.077], [-4.77, 2.552, 10.082], [-4.728, 5.097, 11.98], [-2.158, 0.789, 12.078], [-7.223, 1.139, 12.279], [-7.074, 3.718, 12.382], [-2.276, 3.418, 12.462], [-9.506, 2.273, 12.469], [-9.43, 4.794, 12.505], [-4.788, 2.539, 12.549], [-3.565, 0.492, 14.319], [-1.19, 1.75, 14.6], [-5.964, 4.457, 14.541], [-6.04, 1.825, 14.619], [-8.356, 3.103, 14.645], [-8.356, 0.518, 14.623], [-1.216, 4.381, 14.637], [-3.584, 3.11, 14.703], [-0.24, 2.889, 16.789], [-7.382, 4.196, 16.788], [-2.632, 1.598, 16.743], [-4.987, 5.513, 16.723], [-0.235, 5.488, 16.833], [-7.399, 1.586, 16.857], [-2.649, 4.224, 16.846], [-5.041, 2.923, 16.836], [-8.808, 1.35, 19.027], [-6.393, 2.64, 19.066], [-1.646, 5.234, 19.041], [-4.068, 3.915, 19.084], [-8.813, 3.954, 18.98], [-6.407, 5.207, 19.023], [-1.636, 2.636, 18.996], [-4.009, 1.309, 18.953]]}, "structure_relaxed_in_r2scan": {"lattice_angstrom": [[0.0, 5.194, 0.0], [-9.565, 0.0, 0.0], [1.25, 0.939, 35.819]], "species": ["Zn", "Zn", "Zn", "Pd", "Pd", "Zn", "Pd", "Pd", "Pd", "Pd", "Zn", "Pd", "Zn", "Pd", "Zn", "Zn", "Ga", "Ga", "N", "N", "N", "Ga", "Ga", "N", "N", "Ga", "N", "Ga", "N", "Ga", "Ga", "Ga", "N", "N", "N", "N", "N", "Ga", "Ga", "Ga", "Ga", "N", "Ga", "N", "Ga", "N", "Ga", "N", "Ga", "N", "Ga", "N", "Ga", "N", "Ga", "N", "Ga", "N", "Ga", "N", "Ga", "N", "Ga", "N", "Ga", "N", "Ga", "N", "Ga", "N", "Ga", "N", "Ga", "N", "Ga", "N", "Ga", "N", "Ga", "N", "Ga", "N", "Ga", "N", "Ga", "N", "Ga", "N", "Ga", "Ga", "Ga", "N", "N", "N", "N", "N", "Ga", "Ga", "Ga", "N", "Ga", "N", "Ga", "N", "N", "Ga", "Ga", "N", "N", "N", "Ga", "Ga", "Zn", "Zn", "Pd", "Zn", "Pd", "Zn", "Pd", "Pd", "Pd", "Pd", "Pd", "Zn", "Pd", "Zn", "Zn", "Zn", "Zn", "Zn", "Zn", "Zn", "Pd", "Pd", "Pd", "Pd", "Zn", "Zn", "Zn", "Zn", "Pd", "Pd", "Pd", "Pd"], "cartesian_positions_angstrom": [[-6.645, 0.118, -14.697], [-4.293, 1.383, -14.658], [-1.848, 2.722, -14.627], [-9.058, 1.457, -14.616], [-1.866, 0.104, -14.618], [-9.086, 3.995, -14.587], [-4.292, 3.965, -14.6], [-6.707, 2.754, -14.298], [-8.048, 5.127, -12.55], [-3.155, 2.212, -12.537], [-3.24, 4.89, -12.483], [-5.54, 0.804, -12.444], [-0.78, 1.143, -12.43], [-0.974, 3.776, -12.246], [-5.412, 3.374, -12.083], [-7.985, 2.508, -11.987], [-7.95, 5.139, -10.09], [-4.813, 5.233, -10.116], [-4.83, 3.291, -10.087], [-1.55, 3.257, -10.069], [-7.96, 3.196, -10.068], [-1.57, 5.154, -10.014], [-3.202, 2.622, -9.299], [-3.187, 0.664, -9.219], [-9.543, 0.64, -9.172], [-9.549, 2.588, -9.192], [-6.387, 0.65, -9.149], [-6.374, 2.595, -9.172], [-3.189, 3.234, -7.395], [-3.193, 5.188, -7.366], [-6.374, 5.183, -7.327], [-9.558, 5.181, -7.328], [-9.56, 3.232, -7.335], [-6.378, 3.236, -7.322], [-1.6, 0.639, -6.442], [-4.773, 0.642, -6.434], [-7.97, 0.638, -6.42], [-1.605, 2.598, -6.455], [-4.77, 2.599, -6.448], [-7.97, 2.593, -6.424], [-4.78, -0.001, -4.598], [-4.779, 3.237, -4.598], [-1.596, -0.001, -4.602], [-1.597, 3.236, -4.603], [-7.971, -0.003, -4.589], [-7.972, 3.238, -4.585], [-6.377, 2.599, -3.682], [-6.377, 0.642, -3.682], [-3.188, 2.599, -3.682], [-3.188, 0.642, -3.682], [0.0, 2.599, -3.682], [0.0, 0.642, -3.682], [-3.188, 0.002, -1.841], [-3.188, 3.239, -1.841], [0.0, 0.002, -1.841], [0.0, 3.239, -1.841], [-6.377, 0.002, -1.841], [-6.377, 3.239, -1.841], [-4.783, 2.599, -0.92], [-4.783, 0.642, -0.92], [-1.594, 2.599, -0.92], [-1.594, 0.642, -0.92], [-7.971, 2.599, -0.92], [-7.971, 0.642, -0.92], [-1.594, 0.002, 0.92], [-1.594, 3.239, 0.92], [-7.971, 0.002, 0.92], [-7.971, 3.239, 0.92], [-4.783, 0.002, 0.92], [-4.783, 3.239, 0.92], [-3.188, 2.599, 1.841], [-3.188, 0.642, 1.841], [0.0, 2.599, 1.841], [0.0, 0.642, 1.841], [-6.377, 2.599, 1.841], [-6.377, 0.642, 1.841], [0.0, 0.002, 3.682], [0.0, 3.239, 3.682], [-6.377, 0.002, 3.682], [-6.377, 3.239, 3.682], [-3.188, 0.002, 3.682], [-3.188, 3.239, 3.682], [-1.591, 2.597, 4.599], [-1.591, 0.642, 4.597], [-7.974, 2.597, 4.602], [-7.974, 0.64, 4.603], [-4.783, 2.595, 4.59], [-4.783, 0.643, 4.586], [-4.782, 5.195, 6.426], [-1.583, 5.201, 6.446], [-7.982, 5.198, 6.455], [-4.783, 3.24, 6.42], [-1.584, 3.243, 6.436], [-7.978, 3.239, 6.443], [-3.189, 0.647, 7.322], [-6.373, 0.64, 7.336], [-6.371, 2.589, 7.33], [-3.186, 2.594, 7.328], [-0.004, 2.595, 7.368], [-0.003, 0.641, 7.391], [-3.187, 5.209, 9.176], [-3.2, 3.263, 9.148], [-6.363, 5.191, 9.195], [-6.359, 3.242, 9.172], [-9.56, 3.267, 9.229], [-0.016, 5.225, 9.291], [-7.94, 2.546, 10.024], [-4.772, 0.618, 10.066], [-1.64, 0.714, 10.088], [-7.938, 0.655, 10.064], [-1.628, 2.652, 10.109], [-4.766, 2.56, 10.093], [-4.739, 5.105, 11.984], [-2.163, 0.787, 12.093], [-7.22, 1.125, 12.297], [-7.074, 3.701, 12.386], [-2.277, 3.419, 12.47], [-9.506, 2.294, 12.47], [-9.444, 4.815, 12.523], [-4.778, 2.542, 12.548], [-3.574, 0.505, 14.311], [-1.204, 1.764, 14.578], [-5.982, 4.492, 14.52], [-6.052, 1.849, 14.617], [-8.372, 3.144, 14.629], [-8.372, 0.557, 14.636], [-1.236, 4.4, 14.658], [-3.599, 3.126, 14.711], [-0.251, 2.89, 16.777], [-7.388, 4.218, 16.78], [-2.637, 1.595, 16.73], [-4.99, 5.516, 16.717], [-0.238, 5.493, 16.837], [-7.42, 1.619, 16.85], [-2.65, 4.217, 16.85], [-5.056, 2.925, 16.826], [-8.789, 1.32, 19.035], [-6.38, 2.626, 19.082], [-1.633, 5.207, 19.034], [-4.066, 3.89, 19.071], [-8.792, 3.909, 18.978], [-6.4, 5.201, 18.996], [-1.619, 2.607, 18.995], [-3.994, 1.291, 18.942]]}}], "notes_on_the_results": {"notes": ["the search could add or remove atoms at the chemical potentials given, as if from a reservoir, and the interface energy includes what that gained; had the two crystals been their only source, with pure elements left over, the same cells would give 1.92 J/m², or less if those elements reacted in turn"]}, "run_times": ["structure search with the learned potential PET-MAD, 4 runs (100 to 196 atoms): 539 to 1,330 s each on 16 vCPUs (AMD EPYC, Intel Xeon).", "r²SCAN relaxation in our DFT code, 2 runs (144 to 196 atoms): 183 to 768 s each on 16 vCPUs (AMD EPYC).", "r²SCAN single point in our DFT code (196 atoms): 1,028 s on 16 vCPUs (AMD EPYC).", "r²SCAN single point in our DFT code (144 atoms): 426 s on 16 vCPUs (AMD EPYC)."]}